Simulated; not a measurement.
{"step": "Mo(cyclo[CCHCHCHCHCH])* → Mo* + cyclo[CCHCHCHCHCH]*", "face": "Mo(110)", "about": "Part of a network of reactions for the thermal atomic layer deposition of Mo on itself. The slab was cut from the crystal at rev-vdW-DF2's lattice (a = 3.149 Å), and is 6.7 Å thick, with its lowest 50% of atoms held. In rev-vdW-DF2's tests of this slab with Cl, CO and an adatom, a finer k-mesh than the energies' moved an energy of adsorption by up to 0.03 eV (1.5%), a wider cell (where the site was the same) by 0.02 eV (0.8%), and more held layers by 0.02 eV (0.9%), where the percentages are of those energies' mean size. ", "method": "Plane-wave PAW DFT in our DFT code. rev-vdW-DF2 made the structures and vibrations, from starts that learned potentials proposed, and r²SCAN+rVV10, optB88-vdW and RPBE are single points on those structures. optB88-vdW is close kin to rev-vdW-DF2, so their agreement shows little, and RPBE has no dispersion, so it binds large fragments too weakly. A star marks what is adsorbed. Each fragment is alone in its cell on a clean face, where a film that grows is crowded and rough. Energies are electronic, with no zero-point energy unless they say so. The slab is Mo64, with its lowest 32 atoms held, in a cell of 1.12 nm² by 25 Å, with a dipole correction. Its k-mesh is 2×2 shifted for structures and 3×3 for energies, which are extrapolated from a Gaussian smearing of 0.2 eV. Each energy had a search for lower electronic states. rev-vdW-DF2's also tested for a magnet, and the other methods have spin only where it found one. Wavenumbers are with the slab held still, so by the reduced mass the stretch of a bond to one of its atoms is too low, by up to about half where that atom is much the lighter. Reactants and products are each at their lowest found, and apart, from runs that aren't among those timed here. Atoms count as bonded within 1.22 times the sum of their covalent radii plus 0.1 Å, and hollows of different stacking aren't told apart.", "search": "The learned potential PET-MAD began 32 scans, and refined the lowest, which it also tried at 24 other places. Another learned potential climbed from 32 copies of the lowest tops. DFT tried 2 of the lowest paths, and a lower one may exist. Moves between sites and conformers are taken to be faster than the step. One calculator jumped between all these structures, which is the likely cause of any warning on its trajectory's energy.", "known_errors": ["Against 15 barriers of small molecules on Ru, Rh, Ir and NiAl, derived from measurements (three are those of functionals that match molecular beams, one of them RPBE), the mean absolute error was 0.41 eV (46% of the mean size) in rev-vdW-DF2, 0.50 (55%) in r²SCAN+rVV10, 0.35 (39%) in optB88-vdW and 0.16 (18%) in RPBE. On average rev-vdW-DF2 put the 7 from the gas 0.56 eV (77%) too low, the 5 splittings on the surface 0.29 eV (31%) too low and the 3 recombinations 0.28 eV (22%) too high. In rev-vdW-DF2, 29 differences between them of over 0.2 eV (0.87 on average) were 58% off, and 86% had the right sign. So rev-vdW-DF2 missed our pass mark (0.2 eV and 25%, with differences under 50% off and 85% right in sign). RPBE met it. Trends between faces are barely tested. No measured case had a halogen, a precursor or a large ligand, or was on Mo or a silicide.", "In all 26 whole reactions that were checked against tabulated enthalpies (of metal halides, carbonyls and RuO₄), all four methods put the way from the gaseous precursor to the film too far uphill, by a mean 1.6 to 1.9 eV a molecule (47% to 57% of the mean size). Their spread doesn't show this error, and how it's shared among the steps is unknown.", "A random 162 steps were searched again on PET-MAD alone, about three times as hard and from another seed. In rev-vdW-DF2 its top was over 0.1 eV lower (about 14% of a typical barrier) in 24, and that much higher in 11. Only 10 of the lower ones were converged saddles that lead to the products, and those were at most 0.5 eV lower.", "As a test of the program alone, VASP made r²SCAN+rVV10 single points on the same structures for 1099 steps of smaller fragments without spin. Its barriers differed from our DFT code's by a mean 0.004 eV (0.6% of their mean size), and by at most 0.03."], "outcome": "The top is a saddle that was converged on DFT's forces, with a negative curvature along its mode. DFT relaxations from its two sides gave the structures before and after it. Those could stop at 0.05 eV/Å, so either may be a shelf and no true minimum.", "top_above_the_reactants_eV": {"rev-vdW-DF2": 0.58, "r²SCAN+rVV10": 0.64, "optB88-vdW": 0.51, "RPBE": 0.52, "range": "0.13 eV, 23% of their mean size (0.13 eV without RPBE)"}, "reaction_energy_eV": {"rev-vdW-DF2": 0.51, "r²SCAN+rVV10": 0.54, "optB88-vdW": 0.53, "RPBE": 0.48, "range": "0.06 eV, 12% of their mean size (0.03 eV without RPBE)", "signs": "agree"}, "rates": {"about": "By transition-state theory, at kT/h over the highest in free energy of the top and the two sides, with no tunnelling, diffusion or count of equivalent paths. Where two fragments meet, a constant is per site, and is to be multiplied by both coverages. The adsorbate's atoms vibrate harmonically on a rigid slab, with imaginary modes and those under 50 cm⁻¹ raised to that, which understates the entropy of what is loosely bound.", "°C": [200, 300, 400], "forward": {"rev-vdW-DF2_zero_point_change_to_the_top_eV": -0.01, "rev-vdW-DF2_prefactor_over_the_top_at_300_°C_per_s": "7.3e+12", "log10_rate_constant_per_s": {"rev-vdW-DF2": [6.7, 7.8, 8.6], "r²SCAN+rVV10": [6.1, 7.3, 8.2], "optB88-vdW": [7.5, 8.4, 9.1], "RPBE": [7.4, 8.4, 9.1], "range": [1.4, 1.1, 0.9], "range_without_RPBE": [1.4, 1.1, 0.9]}}, "backward": {"rev-vdW-DF2_zero_point_change_to_the_top_eV": 0.0, "rev-vdW-DF2_prefactor_over_the_top_at_300_°C_per_s": "7.1e+12", "log10_rate_constant_per_s": {"rev-vdW-DF2": [12.1, 12.2, 12.3], "r²SCAN+rVV10": [11.7, 11.9, 12.1], "optB88-vdW": [12.9, 13.0, 13.0], "RPBE": [12.4, 12.5, 12.6], "range": [1.2, 1.1, 0.9], "range_without_RPBE": [1.2, 1.1, 0.9]}}}, "in_rev-vdW-DF2": {"apart": {"Mo(cyclo[CCHCHCHCHCH])*": "Mo to 4 Mo; C to 1 Mo (×3); C to 2 Mo (×2); C to 3 Mo", "Mo*": "Mo to 4 Mo", "cyclo[CCHCHCHCHCH]*": "C to 3 Mo; C to 2 Mo (×2); C to 1 Mo (×3)"}, "along_the_path": {"before": {"eV_against_the_top_on_the_structures_mesh": -0.03, "parting_Mo1–C2_Å": 2.33, "bonded": "Mo to 3 Mo; C to 1 Mo (×6)"}, "top": {"eV_against_the_top_on_the_structures_mesh": 0.0, "parting_Mo1–C2_Å": 2.63, "bonded": "Mo to 4 Mo; C to 1 Mo (×6)"}, "after": {"eV_against_the_top_on_the_structures_mesh": -0.22, "parting_Mo1–C2_Å": 3.61, "bonded": "Mo to 4 Mo; C to 3 Mo; C to 1 Mo (×5)"}}, "at_the_top": {"bonds_to_the_slab_Å": {"Mo1–Mo(s)": [2.4, 2.48, 2.48, 3.41], "C2–Mo(s)": [2.23], "C3–Mo(s)": [2.26], "C5–Mo(s)": [2.53], "C7–Mo(s)": [2.24], "C9–Mo(s)": [2.53], "C11–Mo(s)": [2.26]}, "own_bonds_Å": {"Mo1–C2": 2.63, "C2–C3": 1.47, "C3–C5": 1.43, "C5–C7": 1.45, "C7–C9": 1.45, "C2–C11": 1.47, "C9–C11": 1.43}, "bader_charge_e": -1.04, "bader_charges_e": {"Mo1": 0.09, "C2": -0.45, "C3": -0.18, "C5": -0.15, "C7": -0.19, "C9": -0.15, "C11": -0.18}, "work_function_eV": {"clean": 4.84, "with_it": 4.12}, "d_band_centre_of_the_bonded_atoms_when_clean_eV": -0.21, "largest_move_of_a_slab_atom_Å": 0.21, "wavenumbers_cm-1": "4i 87 107 118 164 235 242 244 287 438 474 546 556 603 665 679 697 835 842 880 916 949 951 1083 1090 1171 1272 1313 1322 1358 1386 3021 3024 3038 3039 3054", "structure_Å": "Mo1 0.00 0.00 1.85; C2 -2.14 1.52 1.94; C3 -2.01 2.94 2.25; H4 -1.05 3.34 2.58; C5 -3.18 3.77 2.37; H6 -3.06 4.79 2.73; C7 -4.51 3.18 2.41; H8 -5.31 3.75 2.89; C9 -4.61 1.74 2.37; H10 -5.54 1.29 2.73; C11 -3.45 0.92 2.25; H12 -3.50 -0.12 2.58; Mo(s) -1.25 0.88 0.00; Mo(s) -0.33 -1.69 0.07; Mo(s) 1.48 0.88 0.07; Mo(s) 2.38 -1.68 0.08; Mo(s) -2.18 3.47 0.06; Mo(s) -4.88 3.45 0.21; Mo(s) -4.00 0.90 0.06"}}, "doubts": ["Some of these results are doubtful; see the notes after them."], "notes_on_the_results": {"doubts": ["Mo(cyclo[CCHCHCHCHCH])* has a ring that lies on the slab, and holds its Mo by only one carbon, so it's well on the way to splitting."]}, "run_times": ["a search for a fragment's poses with the learned potential PET-MAD (76 atoms): 623 s on 16 vCPUs (AMD EPYC).", "a search for a step's saddles with the learned potential PET-MAD (76 atoms): 746 s on 16 vCPUs (AMD EPYC).", "rev-vdW-DF2 search for a saddle and its ends in our DFT code, with the learned potential PET-MAD choosing the steps (76 atoms): 735 s on 16 vCPUs (AMD EPYC).", "rev-vdW-DF2 relaxation of a slab in our DFT code (64 atoms): 29 s on 16 vCPUs (AMD EPYC).", "rev-vdW-DF2 single point on a slab in our DFT code, with a search for lower electronic states, 3 runs (64 to 76 atoms): 20 to 526 s each on 16 vCPUs (AMD EPYC).", "r²SCAN+rVV10 single point on a slab in our DFT code, with a search for lower electronic states, 2 runs (64 to 76 atoms): 166 to 235 s each on 16 vCPUs (AMD EPYC).", "optB88-vdW single point on a slab in our DFT code, with a search for lower electronic states, 2 runs (64 to 76 atoms): 41 to 72 s each on 16 vCPUs (AMD EPYC).", "RPBE single point on a slab in our DFT code, with a search for lower electronic states, 2 runs (64 to 76 atoms): 45 to 54 s each on 16 vCPUs (AMD EPYC).", "searches for saddles and their ends with a learned potential, and not DFT (76 atoms): 20 s on one shared H100.", "rev-vdW-DF2 force constants of an adsorbate by finite differences in our DFT code, 2 runs (76 atoms): 611 to 900 s each on 16 vCPUs (AMD EPYC)."]}